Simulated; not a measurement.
{"formula": "Nb3Te0.5Sn0.5", "space_group": "Pm-3n", "property": "random alloy", "of": {"alloy": "Nb3Te1-xSnx", "x": 0.5}, "method": {"name": "r²SCAN on a special quasirandom cell of 64 atoms, at 0 K and without the entropy of mixing", "program": "The DFT code, and icet 4.0 for the arrangement", "known_error": "We have no test on such alloys, and in our tests on eight alloys of two metals, the mixing energy missed the measured or fitted one by 17 meV per atom on average, and by 48 in Cu–Au."}, "notes": ["The distances are means over each shared site's 12 nearest atoms.", "The formation energy is relative to bcc Nb, grey Sn and trigonal Te."], "structure": {"cell": {"a": 5.284}, "sites": [["Nb", "6c", 0.25, 0, 0.5], [{"Te": 0.5, "Sn": 0.5}, "2a", 0, 0, 0]], "relaxed_in": "r²SCAN", "starting_structure": "one between the relaxed Nb3Te and Nb3Sn, both begun in the structure of Nb3Te, which is a measured one from the Crystallography Open Database"}, "values": {"mixing_energy_meV_per_atom": -37.1, "interaction_parameter_eV_per_shared_site": -0.594, "formation_energy_eV_per_atom": -0.266, "net_spin_moment_μB_per_atom": 0.0, "density_g_per_cm3": 9.05, "volume_Å3_per_atom": 18.44, "volume_above_vegards_law_percent": -0.2, "mean_nearest_neighbour_distances_Å": {"Nb–Te": 2.95, "Nb–Sn": 2.96}}, "ground_state": {"method": "r²SCAN", "program": "dft", "energy_above_hull_meV_per_atom": 10}, "notes_on_the_results": {"notes": ["Among measured and predicted phases the hull is of Nb6SnTe (Pm-3), and lies 47 meV per atom below the end members in this structure, from which the mixing energy is taken.", "The mixing energy takes the end members on the cell's own k-points, and would be −37.5 meV per atom with them on their usual meshes. In our tests on small cells of metals, the k-points left errors of up to 4 meV per atom in the mixing energy.", "The cell's spins were started in the ferromagnetic order that was found for Nb3Sn. No other start was tried, so a lower state may exist, and a real alloy's spins may be disordered. The mixing energy is taken from each end member's own lowest state, which for Nb3Te has no moments.", "The cell ended with next to no moment.", "The structure is the supercell's average, in Nb3Te's symmetry, and the atoms lie up to 0.02 Å from its sites. A learned potential took the relaxation's first steps, and DFT finished it.", "The crystal lies 10 meV per atom above another structure of this formula, one built by analogy with a form of Nb₆SnSb, in space group Pm-3. That structure has a formation energy of −0.275 eV per atom and 18.5 Å³ per atom, and is listed with 8 atoms in its primitive cell. On its own mesh of k-points, that structure's gap is zero in r²SCAN."]}, "run_times": {"this_property": ["The learned potential PET-MAD, first guess at the structure, which DFT may not use, 2 runs (8 atoms): 11 to 13 s each on 4 vCPUs (Intel Xeon).", "r²SCAN single point, 5 runs (8 atoms): from 5 s (686 k-points) to 8 s (256 k-points, spin-polarised, light settings) on 4 vCPUs (AMD EPYC), summing to 32 s.", "r²SCAN relaxation (8 atoms, 256 k-points, 4 steps): 5 s on 4 vCPUs (AMD EPYC).", "r²SCAN single point with band energies (8 atoms, 500 k-points, bands at 78 k-points): 9 s on 4 vCPUs (AMD EPYC).", "r²SCAN single point with density of states (8 atoms, 128 k-points, 1,024-point k-mesh for the density of states): 9 s on 4 vCPUs (AMD EPYC).", "r²SCAN+SOC single point with density of states (8 atoms, 128 k-points, 1,024-point k-mesh for the density of states): 8 s on 16 vCPUs (AMD EPYC).", "r²SCAN single point, 11 runs: from 5 s (8 atoms, 256 k-points, light settings) to 1.8 min (8 atoms, 768 k-points) on 4 vCPUs, summing to 5.7 min.", "r²SCAN single point, 2 runs: 9 s (16 atoms, 128 k-points, spin-polarised, light settings) and 6.8 min (64 atoms, 96 k-points) on 16 vCPUs (Intel Xeon).", "r²SCAN relaxation (8 atoms, 256 k-points, spin-polarised, 4 steps): 16 s on 4 vCPUs (Intel Xeon).", "r²SCAN relaxation, 2 runs (64 atoms, 45 k-points, spin-polarised, 4 steps): 9.8 to 12 min each on 16 vCPUs (Intel Xeon).", "r²SCAN single point with band energies, 2 runs (8 atoms, 686 k-points, bands at 68 k-points, spin-polarised): 14 s each on 16 vCPUs (Intel Xeon).", "The learned potential PET-OMat, relaxations of the shaken end members, with the choice of their supercell (64 atoms): 36 s on 4 vCPUs (AMD EPYC).", "icet and the learned potential PET-OMat, search for a special quasirandom structure, and its relaxation to start DFT from (64 atoms): 16 s on 4 vCPUs (AMD EPYC).", "Together these used 8.3 vCPU-hours.", "Of these, the runs added for a random alloy's supercell (methods run: a learned potential, r²SCAN) used 8.2 vCPU-hours.", "A calculation may also rest on runs that weren't added for it.", "Its runs, timed or not, include those on its pure end members."]}}